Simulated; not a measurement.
{"formula": "Sc2Rh3Si", "space_group": "P6_3/mmc", "property": "optical response and colour of a metal", "method": {"name": "r²SCAN", "program": "dft", "known_error": "In our tests on 21 metals, its reflectance near 633 nm missed the measured one by 4 percentage points in the median, but by 19 to 28 in copper, TiN and AuAl₂, and in an earlier test by 38 in VN."}, "notes": ["The spectrum is that of independent particles, without local fields or spin–orbit coupling. The free electrons' damping isn't calculated, but taken as 0.1 eV. The transitions between bands are smeared by 0.1 eV, and their lifetimes, which would smooth peaks and dips, are left out.", "A reflectance is a flat surface's at normal incidence, and the colour is that of its mirror reflection in daylight. They and ε are means over polarisations. The film is free-standing and has that mean ε, and the sunlight is AM1.5G. The sphere is far smaller than the wavelength, and a value for a range is a mean over photon energy.", "The lowest plasmon is taken as the first energy at which ε₁ rises through zero with an ε₂ under 2, or under 5 if that zero is sharp. The strongest peak of energy loss can lie far higher. Over 8 eV ε₁ often grazes zero, so the plasmon can be many eV wide, and another zero could have counted. Its energy hasn't been tested against measurement."], "structure": {"cell": {"a": 5.375, "c": 7.502}, "sites": [["Sc", "4f", "1/3", "2/3", 0.0584], ["Rh", "6h", 0.8314, 0.6628, 0.25], ["Si", "2a", 0, 0, 0]], "relaxed_in": "r²SCAN", "starting_structure": "a calculated one from the Alexandria database"}, "values": {"unscreened_plasma_energy_of_free_electrons_eV": 3.28, "least_unscreened_plasma_energy_over_polarisations_eV": 2.41, "polarisation_of_plasmon_and_onset": "along c", "lowest_plasmon_eV": 11.53, "interband_onset_eV": null, "reflectance_percent": {"450 nm": 60, "550 nm": 59, "633 nm": 59, "650 nm": 60}, "permittivity_at_633_nm": {"ε1": 0.39, "ε2": 28}, "interband_ε2": {"0.5 eV": 68, "0.75 eV": 50, "1 eV": 35, "1.25 eV": 31, "1.5 eV": 32, "2 eV": 27, "3 eV": 15, "5 eV": 7.0}, "colour_CIELAB": {"L*": 81, "a*": -1, "b*": -1, "C*": 1}, "sunlight_absorbed_by_an_opaque_piece_percent": 40, "daylight_through_a_10_nm_film_percent": 16, "width_of_hyperbolic_range_eV": 0.0, "absorption_of_a_small_sphere_in_water_um2_per_um3": {"400 to 700 nm": 12, "700 to 1350 nm": 3.8}, "mean_interband_ε2_from_800_to_2500_nm": 41}, "ground_state": {"method": "r²SCAN", "program": "dft", "energy_above_hull_meV_per_atom": 50, "magnetic_order": "none"}, "notes_on_the_results": {"notes": ["The free electrons' plasma energy is 3.28 eV (2.4 across c and 4.5 along c). The plasmon is given for light polarised along c, where the crystal conducts best. That polarisation's ε₁ first rises through zero at 1.71 eV, but with an ε₂ of 26 that is too damped to count as a plasmon. The lowest zero that is sharp, or has little loss, is the plasmon at 11.53 eV.", "For light polarised along c, the ε₂ of the transitions between bands is already over 1 at 0.3 eV, the lowest energy that is looked at, so no onset is given. A clear window, in which it stays under 1 just above the plasmon, is looked for only where the plasmon lies under 5 eV.", "At 633 nm, by axis, ε is 1.4 + 31i across c and −1.7 + 23i along c. Depending on the polarisation, it reflects 60% across c and 57% along c, a contrast of 3 points.", "The absorption of a small sphere of it in water has no strong, clear peak between 0.5 and 5 eV, but rises to 74 μm² per μm³ by 5 eV. The sphere's plasmon needs ε₁ near −3.5 and a small ε₂.", "From 0.32 eV to 1.70 eV, ε₁ is negative for one polarisation and positive for another, and that is the widest of several such stretches. But to count as hyperbolic it has to be larger in size than ε₂ in both, and no such range is 0.05 eV wide. Within that stretch it comes nearest at 1.12 eV, where ε is 17 + 29i across c and −18 + 38i along c."]}, "run_times": {"this_property": ["r²SCAN single point with independent-particle optics (12 atoms, 384 k-points, 185 bands, k·p interpolation between the k-points): 2.2 min on 4 vCPUs (AMD EPYC)."]}}